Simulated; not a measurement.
{"formula": "Hf(CN2)2", "space_group": "Pbcn", "property": "Raman spectrum", "method": {"name": "harmonic modes at Γ, from force constants, Born charges and Raman tensors by perturbation theory in r²SCAN, with Placzek's formula for a powder's areas at 532 nm and 300 K, off resonance", "program": "The DFT code, with our own scripts for the modes, their symmetries and their areas", "known_error": "In our tests on 40 insulators, half of 110 measured Raman lines were met within 1.4%, and nine in ten within 7%; the line of largest area was the one that is measured strongest in 8 of 10 crystals (whose spectra we took from memory), and no efficiency was set against a measured one."}, "notes": ["Strongest means of largest area. Widths aren't calculated, and a narrow line may stand taller.", "Only a few kinds of bond are examined in naming a mode's motion, so it may also stretch others.", "The values leave out spin–orbit coupling.", "The remaining notes are on the crystal's structure and ground state.", "The gap in r²SCAN is typically 20 to 30% too narrow, by our tests."], "structure": {"cell": {"a": 9.234, "b": 8.236, "c": 5.945}, "sites": [["Hf", "4c", 0, 0.1135, 0.25], ["C", "8d", 0.2353, 0.1449, 0.6118], ["N", "8d", 0.1208, 0.0744, 0.5607], ["N", "8d", 0.1546, 0.2872, 0.1579]], "relaxed_in": "r²SCAN", "starting_structure": "a calculated one from the Open Quantum Materials Database"}, "values": {"lines_allowed_by_symmetry": 42, "strongest_line_cm-1": 2120, "strongest_line_percent_of_area": 20, "strongest_line_efficiency_1e-9_per_cm_per_sr": 580, "total_efficiency_1e-9_per_cm_per_sr": 2900, "lines": [{"frequency_cm-1": 86, "symmetry": "B3g", "area_percent_of_strongest": 3, "kinetic_energy_and_motion": "N 61%, C 28%; shifts CN₂ groups"}, {"frequency_cm-1": 94, "symmetry": "Ag", "area_percent_of_strongest": 10, "kinetic_energy_and_motion": "Hf 69%, N 22%"}, {"frequency_cm-1": 107, "symmetry": "B1g", "area_percent_of_strongest": 1, "kinetic_energy_and_motion": "Hf 82%"}, {"frequency_cm-1": 110, "symmetry": "B3g", "area_percent_of_strongest": "<1", "kinetic_energy_and_motion": "Hf 84%"}, {"frequency_cm-1": 125, "symmetry": "Ag", "area_percent_of_strongest": 4, "kinetic_energy_and_motion": "N 66%, C 29%; shifts CN₂ groups"}, {"frequency_cm-1": 132, "symmetry": "B1g", "area_percent_of_strongest": 9, "kinetic_energy_and_motion": "Hf 51%, N 38%"}, {"frequency_cm-1": 135, "symmetry": "B1g", "area_percent_of_strongest": 9, "kinetic_energy_and_motion": "N 68%, C 30%; shifts CN₂ groups"}, {"frequency_cm-1": 139, "symmetry": "B2g", "area_percent_of_strongest": 3, "kinetic_energy_and_motion": "Hf 62%, N 34%"}, {"frequency_cm-1": 154, "symmetry": "Ag", "area_percent_of_strongest": 38, "kinetic_energy_and_motion": "N 64%, Hf 21%, C 15%"}, {"frequency_cm-1": 165, "symmetry": "B2g", "area_percent_of_strongest": 8, "kinetic_energy_and_motion": "N 78%, C 21%; shifts CN₂ groups"}, {"frequency_cm-1": 174, "symmetry": "B3g", "area_percent_of_strongest": 5, "kinetic_energy_and_motion": "N 57%, Hf 33%"}, {"frequency_cm-1": 174, "symmetry": "B1g", "area_percent_of_strongest": 12, "kinetic_energy_and_motion": "N 96%; turns CN₂ groups"}, {"frequency_cm-1": 202, "symmetry": "B3g", "area_percent_of_strongest": 5, "kinetic_energy_and_motion": "N 49%, Hf 43%"}, {"frequency_cm-1": 202, "symmetry": "B1g", "area_percent_of_strongest": 7, "kinetic_energy_and_motion": "Hf 58%, N 35%"}, {"frequency_cm-1": 212, "symmetry": "B2g", "area_percent_of_strongest": 4, "kinetic_energy_and_motion": "N 87%; turns CN₂ groups"}, {"frequency_cm-1": 232, "symmetry": "B2g", "area_percent_of_strongest": 6, "kinetic_energy_and_motion": "N 51%, Hf 29%, C 20%"}, {"frequency_cm-1": 238, "symmetry": "B3g", "area_percent_of_strongest": "<1", "kinetic_energy_and_motion": "N 77%, Hf 22%; turns CN₂ groups"}, {"frequency_cm-1": 272, "symmetry": "Ag", "area_percent_of_strongest": 8, "kinetic_energy_and_motion": "N 95%; turns CN₂ groups"}, {"frequency_cm-1": 379, "symmetry": "B3g", "area_percent_of_strongest": 1, "kinetic_energy_and_motion": "N 73%, C 25%; turns CN₂ groups"}, {"frequency_cm-1": 382, "symmetry": "B1g", "area_percent_of_strongest": 13, "kinetic_energy_and_motion": "N 74%, C 24%; turns CN₂ groups"}, {"frequency_cm-1": 401, "symmetry": "B2g", "area_percent_of_strongest": 30, "kinetic_energy_and_motion": "N 67%, C 33%; stretches Hf–N"}, {"frequency_cm-1": 404, "symmetry": "Ag", "area_percent_of_strongest": 29, "kinetic_energy_and_motion": "N 74%, C 23%; shifts CN₂ groups"}, {"frequency_cm-1": 408, "symmetry": "B1g", "area_percent_of_strongest": 44, "kinetic_energy_and_motion": "N 70%, C 26%; shifts CN₂ groups"}, {"frequency_cm-1": 416, "symmetry": "B3g", "area_percent_of_strongest": 12, "kinetic_energy_and_motion": "N 69%, C 27%; shifts CN₂ groups"}, {"frequency_cm-1": 426, "symmetry": "Ag", "area_percent_of_strongest": 39, "kinetic_energy_and_motion": "N 74%, C 25%; stretches Hf–N"}, {"frequency_cm-1": 493, "symmetry": "B2g", "area_percent_of_strongest": "<1", "kinetic_energy_and_motion": "N 67%, C 31%; shifts CN₂ groups"}, {"frequency_cm-1": 605, "symmetry": "B3g", "area_percent_of_strongest": "<1", "kinetic_energy_and_motion": "C 67%, N 33%; bends CN₂ groups"}, {"frequency_cm-1": 606, "symmetry": "Ag", "area_percent_of_strongest": 3, "kinetic_energy_and_motion": "C 67%, N 33%; bends CN₂ groups"}, {"frequency_cm-1": 609, "symmetry": "B1g", "area_percent_of_strongest": "<1", "kinetic_energy_and_motion": "C 65%, N 35%; bends CN₂ groups"}, {"frequency_cm-1": 620, "symmetry": "B2g", "area_percent_of_strongest": "<1", "kinetic_energy_and_motion": "C 63%, N 37%; bends CN₂ groups"}, {"frequency_cm-1": 657, "symmetry": "Ag", "area_percent_of_strongest": 3, "kinetic_energy_and_motion": "C 55%, N 45%; bends CN₂ groups"}, {"frequency_cm-1": 661, "symmetry": "B1g", "area_percent_of_strongest": 1, "kinetic_energy_and_motion": "C 56%, N 44%; bends CN₂ groups"}, {"frequency_cm-1": 669, "symmetry": "B3g", "area_percent_of_strongest": 1, "kinetic_energy_and_motion": "C 56%, N 44%; bends CN₂ groups"}, {"frequency_cm-1": 671, "symmetry": "B2g", "area_percent_of_strongest": 6, "kinetic_energy_and_motion": "C 52%, N 47%; bends CN₂ groups"}, {"frequency_cm-1": 1391, "symmetry": "B3g", "area_percent_of_strongest": "<1", "kinetic_energy_and_motion": "N 98%; stretches C–N symmetrically"}, {"frequency_cm-1": 1396, "symmetry": "B2g", "area_percent_of_strongest": 1, "kinetic_energy_and_motion": "N 98%; stretches C–N symmetrically"}, {"frequency_cm-1": 1402, "symmetry": "B1g", "area_percent_of_strongest": 3, "kinetic_energy_and_motion": "N 98%; stretches C–N symmetrically"}, {"frequency_cm-1": 1415, "symmetry": "Ag", "area_percent_of_strongest": 8, "kinetic_energy_and_motion": "N 98%; stretches C–N symmetrically"}, {"frequency_cm-1": 2092, "symmetry": "B3g", "area_percent_of_strongest": 22, "kinetic_energy_and_motion": "C 70%, N 29%; stretches C–N antisymmetrically"}, {"frequency_cm-1": 2120, "symmetry": "Ag", "area_percent_of_strongest": 100, "kinetic_energy_and_motion": "C 71%, N 29%; stretches C–N antisymmetrically"}, {"frequency_cm-1": 2127, "symmetry": "B1g", "area_percent_of_strongest": 56, "kinetic_energy_and_motion": "C 71%, N 29%; stretches C–N antisymmetrically"}, {"frequency_cm-1": 2312, "symmetry": "B2g", "area_percent_of_strongest": "<1", "kinetic_energy_and_motion": "C 67%, N 33%; stretches C–N antisymmetrically"}], "optical_modes_by_where_symmetry_allows_them": {"Raman": "10Ag + 11B1g + 10B2g + 11B3g", "infrared": "10B1u + 9B2u + 10B3u", "neither Raman nor infrared": "10Au"}, "mean_electronic_permittivity": 4.11}, "ground_state": {"method": "r²SCAN", "program": "dft", "energy_above_hull_meV_per_atom": 25, "magnetic_order": "none"}, "notes_on_the_results": {"notes": ["In the vibration at 2120 cm⁻¹, with the largest move of an atom taken as 0.1 Å, the first-order changes of length include −0.13 to +0.15 Å for C–N (1.19 to 1.24 Å long, and changing most at 1.19) and −0.05 to +0.02 Å for Hf–N (2.09 to 2.22 Å long, and changing most at 2.09).", "For the three strongest lines, the sites with at least 15% of the kinetic energy are: C (71%) and N2 (22%) in the Ag line at 2120 cm⁻¹; C (71%) and N2 (22%) in the B1g line at 2127 cm⁻¹; N1 (37%), N2 (33%) and C (26%) in the B1g line at 408 cm⁻¹. An element's sites are numbered in the structure's order.", "A separate calculation of its harmonic spectrum, by frozen waves, found no imaginary mode at its own wavevectors."]}, "run_times": {"this_property": ["r²SCAN DFPT Γ-point phonons, permittivity and Born charges with their ground state (28 atoms, 24 k-points, further k-points of its own for the field's response): 6 s on one H100 GPU.", "r²SCAN DFPT Raman tensors and χ⁽²⁾ with their ground state (28 atoms, 12 k-points, 36-point k-mesh for the density and further k-points of its own for the field's response): 2.4 min on 16 vCPUs (Intel Xeon).", "Together these used 38 vCPU-minutes and 6 s of an H100."]}}